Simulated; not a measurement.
{"formula": "BaAg2RuF8", "space_group": "P2/m", "property": "orbital make-up of the electronic states", "method": {"name": "r²SCAN, with Löwdin's projections of the states", "program": "our DFT code", "known_error": "In our tests on 61 crystals, our DFT code and VASP agreed within 0.05 eV on a centre and 1 point on a share nine times in ten, but another choice of orbitals often changes a share by 10 to 60% of itself, and typically moves a centre by 0.1 eV, or by 0.3 for an early metal's d and 0.7 for a metal's p."}, "notes": ["Our DFT code projects the states on free atoms' orbitals, made orthogonal by Löwdin's method, and our own script averages over energy, so counts and shares are approximate.", "A shell's centre is the mean energy of the middle 80% of its filled states, over all its element's atoms, and its marks are the means around their 10% and 90% points. Its count includes its share of the bonds, so a formally empty shell has one too.", "What a shell has below the lowest energy that is counted, as in the 2s bands of N, O and F, is left out, so its count can be short.", "Energies are from the valence-band top, and states are counted down to −12 eV, or −17 for Ba 5p. A shell may have gaps between its marks, so its centre is a mean and needn't be a level. Weight in a distant band can pull a mark far out, and the centre too.", "The shares of the highest filled and the lowest empty state are means over any states that are degenerate with them. Those within 0.3 eV can differ, since a flatter band nearby can outweigh that state.", "The rest of the states lies in shells that aren't named, such as most elements' outer s, or in no orbital, as between the atoms. Most metals' empty p shells aren't projected on, so their neighbours' counts and shares take in part of that weight.", "The empty d shell of Ba is projected on for the shares, and not for the counts.", "The d shell of Ba is wide enough to take in part of the neighbours' states, so its weight in the filled states can be too high.", "These states are calculated without spin–orbit coupling, which would split Ba 5p.", "The remaining notes are on the crystal's structure and ground state.", "r²SCAN can choose the wrong magnetic order, or give one to a crystal that really has none."], "caution": "The crystal's structure or ground state is in some doubt; see the notes after the results.", "values": {"filled_shells": {"Ag 4d": {"electrons_per_atom": 9.9, "centre_eV": -1.39, "lower_mark_eV": -3.0, "upper_mark_eV": -0.7}, "Ba 5p": {"electrons_per_atom": 5.9, "centre_eV": -11.04, "lower_mark_eV": -11.2, "upper_mark_eV": -9.6}, "Ru 4d": {"electrons_per_atom": 5.6, "centre_eV": -3.82, "lower_mark_eV": -7.2, "upper_mark_eV": -0.2}, "F 2p": {"electrons_per_atom": 5.6, "centre_eV": -4.48, "lower_mark_eV": -6.6, "upper_mark_eV": -2.5}}, "shares_within_0.3_eV_of_the_valence_band_top_percent": {"Ru 4d": 66, "F 2p": 24, "Ag 4d": 7, "the rest": 2}, "shares_within_0.3_eV_of_the_conduction_band_bottom_percent": {"Ru 4d": 73, "F 2p": 22, "Ag 4d": 2, "the rest": 3}, "shares_of_the_highest_filled_state_percent": {"Ru 4d": 65, "F 2p": 25, "Ag 4d": 8, "the rest": 2}, "shares_of_the_lowest_empty_state_percent": {"Ru 4d": 73, "F 2p": 21, "Ag 4d": 2, "the rest": 3}}, "structure": {"cell": {"a": 4.468, "b": 7.69, "c": 5.519, "beta": 95.63}, "sites": [["Ag", "2i", 0, 0.253, 0], ["Ba", "1g", 0.5, 0, 0.5], ["Ru", "1h", 0.5, 0.5, 0.5], ["F", "2m", 0.0216, 0, 0.7555], ["F", "2n", 0.1402, 0.5, 0.2875], ["F", "4o", 0.3828, 0.3112, 0.7094]], "relaxed_in": "r²SCAN", "starting_structure": "a calculated one from the Alexandria database"}, "ground_state": {"method": "r²SCAN", "program": "our DFT code", "energy_above_hull_meV_per_atom": 63, "magnetic_order": "antiferromagnetic", "kind_of_order_is_decided_in_this_method": false}, "notes_on_the_results": {"notes": ["The highest energy at which Ba 5p holds most of the states is −10.75 eV, and the next band begins 3.10 eV above that.", "The remaining notes are on the crystal's structure and ground state.", "The magnetic order is undecided, since the lowest states are too close to rank with confidence.", "The gap depends on the order: in r²SCAN and on the same k-points, another state, with a net moment of 2.0 μB per formula unit, has a gap that is 0.18 eV narrower.", "Without a U, the gap in r²SCAN of a compound with moments on an open d shell can be several times too narrow.", "The ground state leaves out spin–orbit coupling, which is strong on Ru, and can change or remove the moments, and with them the order and any gap."]}, "run_times": {"this_property": ["Our DFT code, r²SCAN single point with density of states, 2 runs (24 atoms, 96 k-points, 640-point k-mesh for the density of states, spin-polarised): 93 to 95 s each on 16 vCPUs (AMD EPYC).", "Of these, the runs added for the analysis of the shells (methods run: r²SCAN) used 25 vCPU-minutes.", "Of these, the runs added for the analysis of the band edges (methods run: r²SCAN) used 25 vCPU-minutes.", "A calculation may also rest on runs that weren't added for it."]}}